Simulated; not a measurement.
{"formula": "TaAgAl2", "space_group": "P4/mmm", "property": "orbital make-up of the electronic states", "method": {"name": "r²SCAN, with Löwdin's projections of the states", "program": "our DFT code", "known_error": "In our tests on 61 crystals, our DFT code and VASP agreed within 0.05 eV on a centre and 1 point on a share nine times in ten, but another choice of orbitals often changes a share by 10 to 60% of itself, and typically moves a centre by 0.1 eV, or by 0.3 for an early metal's d and 0.7 for a metal's p."}, "notes": ["Our DFT code projects the states on free atoms' orbitals, made orthogonal by Löwdin's method, and our own script averages over energy, so counts and shares are approximate.", "A shell's centre is the mean energy of the middle 80% of its filled states, over all its element's atoms, and its marks are the means around their 10% and 90% points. Its count includes its share of the bonds, so a formally empty shell has one too.", "Energies are from the Fermi level, and states are counted down to −12 eV, or −17 for Ta 5d and Al 3p. A shell may have gaps between its marks, so its centre is a mean and needn't be a level. Weight in a distant band can pull a mark far out, and the centre too.", "Densities of states are of both spins, and are converged to about 5%, except beside narrow peaks and in dips. Those at the Fermi level are averaged over about 0.1 eV, so beside a steep edge they take in its tail.", "The rest of the states lies in shells that aren't named, such as most elements' outer s, or in no orbital, as between the atoms. Most metals' empty p shells aren't projected on, so their neighbours' counts and shares take in part of that weight.", "These states are calculated without spin–orbit coupling, which would split Ta 5d."], "structure": {"cell": {"a": 2.843, "c": 8.101}, "sites": [["Ta", "1a", 0, 0, 0], ["Ag", "1b", 0, 0, 0.5], ["Al", "2h", 0.5, 0.5, 0.2497]], "relaxed_in": "r²SCAN", "starting_structure": "a calculated one from the Alexandria database"}, "values": {"filled_shells": {"Ta 5d": {"electrons_per_atom": 4.2, "centre_eV": -2.7, "lower_mark_eV": -5.5, "upper_mark_eV": -0.7}, "Ag 4d": {"electrons_per_atom": 9.7, "centre_eV": -6.12, "lower_mark_eV": -7.4, "upper_mark_eV": -4.8}, "Al 3p": {"electrons_per_atom": 2.4, "centre_eV": -4.09, "lower_mark_eV": -8.0, "upper_mark_eV": -1.1}}, "states_at_the_fermi_level_per_eV_per_atom": 0.25, "mean_states_per_eV_per_atom_in_ranges_from_the_fermi_level": {"−1.5 to 0 eV": 0.34, "−0.3 to 0 eV": 0.25, "0 to 0.3 eV": 0.26, "0 to 1.5 eV": 0.5}, "shares_at_the_fermi_level_percent": {"Ta 5d": 46, "Al 3p": 26, "Ag 4d": 3, "the rest": 25}, "states_at_the_fermi_level_per_eV_per_atom_of_its_element": {"Ta 5d": 0.46, "Ag 4d": 0.035, "Al 3p": 0.13}}, "ground_state": {"method": "r²SCAN", "program": "our DFT code", "energy_above_hull_meV_per_atom": 107, "magnetic_order": "none"}, "notes_on_the_results": {"notes": ["Within 1.5 eV of the Fermi level the density of states, per eV and atom and averaged over about 0.1 eV, is highest (0.68) at +1.10 eV. Within 1.5 eV of the Fermi level it is lowest (0.23) at +0.05 eV."]}, "run_times": {"this_property": ["Our DFT code, r²SCAN single point with density of states (4 atoms, 720 k-points, 4,232-point k-mesh for the density of states): 31 s on 4 vCPUs (Intel Xeon)."]}}